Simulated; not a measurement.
{"formula": "Ca3N2", "space_group": "R-3c", "property": "point defect", "of": {"defect": "Li on Ca's site"}, "method": {"name": "DD-RSH-CAM supercell at one k-point, with the atoms held where r²SCAN left them after a search in PBEsol, and corrected for its size", "program": "VASP 6.6.1, with our DFT code for the band gap and the permittivities, and pydefect 0.10.1 for the correction", "known_error": "Four deep acceptors' levels were 0.4 to 1.2 eV deeper than measured."}, "notes": ["Charges from +3 to −1 were calculated, in a supercell of 60 atoms whose images lie 10.9 Å apart. There, at one mean-value k-point, away from Γ, VASP relaxed 16 defect structures with PBEsol, and then, with r²SCAN, the best at each charge that the defect held. A relaxation stops, often at its first step in the second functional, once it is predicted to gain under 4 meV more in the first or 8 meV in the second, and that gain is counted. One that runs out of steps may have up to 50 meV left. The size correction (after Kumagai and Oba) uses a static permittivity of 13 to 20 by axis.", "Only the nearest neighbours are listed, so longer bonds may be left out.", "The remaining notes are on the crystal's structure and ground state.", "A real form can lie above another if it is made at high pressure or temperature. DFT can also misrank two forms, as r²SCAN puts rutile above anatase, and hcp Co above bcc.", "The gap in r²SCAN is typically 20 to 30% too narrow, by our tests."], "caution": "Some of these results are doubtful; see the notes after them.", "structure": {"cell": {"a": 6.162, "c": 16.507}, "sites": [["Ca", "18e", 0.2991, 0, 0.25], ["N", "12c", 0, 0, 0.1461]], "relaxed_in": "r²SCAN", "starting_structure": "a calculated one from the Materials Project"}, "values": {"host_band_gap_eV": 2.02, "stable_charges": null, "transition_levels": [{"charges": "+2/-1", "above_valence_band_eV": null, "below_conduction_band_eV": null}]}, "ground_state": {"method": "r²SCAN", "program": "our DFT code", "energy_above_hull_meV_per_atom": 17, "magnetic_order": "none"}, "notes_on_the_results": {"notes": ["VASP then ran DD-RSH-CAM on five of the defect's structures and on the perfect cell, with the atoms held. Those are the states that were stable in r²SCAN or might become so, and the hybrid hasn't tested any other charge. The valence-band top is the perfect cell's highest level, moved by r²SCAN's step from its k-point to the true top, and the gap of 2.0 eV is DD-RSH-CAM's by our DFT code. DD-RSH-CAM's share of exact exchange falls from 100% at short range to 17% at long range, which is the inverse of the crystal's electronic permittivity, and is half way between at 0.4 Å.", "The study in r²SCAN has these doubts. The closed shell at a charge of +1 came out unstable beside a stable open one, from whose structure it wasn't started. So a lower form or spin of it may have been missed, and its energy and levels aren't settled. That charge may be the lowest in mid-gap, so the energy there isn't settled. The hybrid ran only on its structures, so a level beside a charge of +1 isn't settled here either.", "As the Fermi level rises through the gap, the defect's charge seems to go from +2 to −1. (+2/−1) isn't settled, and came out 1.06 eV above the valence-band top and 0.97 eV below the conduction-band bottom. It takes more than one electron at once (negative U), and there the charge +1 lies 0.28 eV higher and 0 lies 0.00 eV higher.", "Counting from the valence-band top, the study from r²SCAN's energies, in HSE06's gap of 1.7 eV, has (+2/−1) at 0.65 eV. That puts (+2/−1) 1.07 eV below HSE06's conduction-band bottom. Not all of that study's levels are settled.", "At a charge of −1, it has 4 N at 2.35 to 2.72 Å, where Ca had 4 N at 2.40 to 2.52 Å. At a charge of +2, with one unpaired electron and 87% of the atoms' spin on two N, it has 4 N at 2.02 to 2.34 Å, where Ca had 4 N at 2.40 to 2.52 Å, and lies 0.6 Å off the site, and 2 N atoms have moved 1.3 to 1.4 Å towards the defect's site, and two N have formed a bond of 1.35 Å.", "At a charge of +2, DD-RSH-CAM leaves a force of 1.5 eV/Å, net of any in the perfect cell, on an atom, so that state might gain up to some tenths of an eV by relaxing.", "The remaining notes are on the crystal's structure and ground state.", "The crystal lies 17 meV per atom above another structure of this formula, one from the Materials Project in space group Ia-3."]}, "run_times": {"this_property": ["Our DFT code, r²SCAN DFPT permittivity and Born charges with their ground state (10 atoms, 5×5×5 k-mesh, further k-points of its own for the field's response): 15 s on 16 vCPUs (AMD EPYC).", "Our DFT code, RPA@r²SCAN dielectric matrix at one q-point with its ground state (10 atoms, 4 k-points, 755 empty bands, 150 eV screening cutoff): 8 s on 16 vCPUs (AMD EPYC).", "Our DFT code, DD-RSH-CAM single point (10 atoms, 108 k-points): 38 s on 16 vCPUs (Intel Xeon).", "Our DFT code, DD-RSH-CAM's screened stand-in single point with band energies (10 atoms, 108 k-points, bands at 1 k-point): 52 s on 16 vCPUs (Intel Xeon).", "Our DFT code, r²SCAN single point (10 atoms, 4×4×4 k-mesh): 5 s on 4 vCPUs (Intel Xeon 6975P-C).", "Our DFT code, HSE06 single point with band energies (10 atoms, 108 k-points, bands at 1 k-point): 48 s on 16 vCPUs (Intel Xeon).", "Our DFT code, r²SCAN single point with band energies (10 atoms, 100 k-points, bands at 4 k-points): 6 s on 4 vCPUs (Intel Xeon).", "Our DFT code, r²SCAN DFPT Γ-point phonons, permittivity and Born charges with their ground state (10 atoms, 5×5×5 k-mesh, further k-points of its own for the field's response): 27 s on 16 vCPUs (AMD EPYC).", "pydefect, finite-size charge corrections, 26 runs: 2 to 3 s each on 4 vCPUs, summing to 63 s.", "Its runs, timed or not, include those on the perfect crystal, and the semilocal search for the defect's structures."]}}